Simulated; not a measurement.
{"formula": "Mg2ZnSi", "space_group": "Amm2", "property": "optical response and colour of a metal", "method": {"name": "r²SCAN", "program": "dft", "known_error": "In our tests on 21 metals, its reflectance near 633 nm missed the measured one by 4 percentage points in the median, but by 19 to 28 in copper, TiN and AuAl₂, and in an earlier test by 38 in VN."}, "notes": ["The spectrum is that of independent particles, without local fields or spin–orbit coupling. The free electrons' damping isn't calculated, but taken as 0.1 eV. The transitions between bands are smeared by 0.1 eV, and their lifetimes, which would smooth peaks and dips, are left out.", "A reflectance is a flat surface's at normal incidence, and the colour is that of its mirror reflection in daylight. They and ε are means over polarisations. The film is free-standing and has that mean ε, and the sunlight is AM1.5G. The sphere is far smaller than the wavelength, and a value for a range is a mean over photon energy.", "The lowest plasmon is taken as the first energy at which ε₁ rises through zero with an ε₂ under 2, or under 5 if that zero is sharp. The strongest peak of energy loss can lie far higher. Over 8 eV ε₁ often grazes zero, so the plasmon can be many eV wide, and another zero could have counted. Its energy hasn't been tested against measurement."], "structure": {"cell": {"a": 3.983, "b": 3.945, "c": 9.535}, "sites": [["Mg", "2a", 0, 0, 0], ["Mg", "2b", 0.5, 0, 0.2869], ["Zn", "2a", 0, 0, 0.7155], ["Si", "2b", 0.5, 0, 0.5727]], "relaxed_in": "r²SCAN", "starting_structure": "a calculated one from the Alexandria database"}, "values": {"unscreened_plasma_energy_of_free_electrons_eV": 5.79, "least_unscreened_plasma_energy_over_polarisations_eV": 4.89, "polarisation_of_plasmon_and_onset": "along b", "lowest_plasmon_eV": 13.48, "interband_onset_eV": null, "reflectance_percent": {"450 nm": 55, "550 nm": 54, "633 nm": 50, "650 nm": 49}, "permittivity_at_633_nm": {"ε1": 13, "ε2": 20}, "interband_ε2": {"0.5 eV": 14, "0.75 eV": 10, "1 eV": 9.2, "1.25 eV": 7.9, "1.5 eV": 8.4, "2 eV": 21, "3 eV": 22, "5 eV": 5.1}, "colour_CIELAB": {"L*": 78, "a*": -1, "b*": -2, "C*": 3}, "sunlight_absorbed_by_an_opaque_piece_percent": 43, "daylight_through_a_10_nm_film_percent": 17, "width_of_hyperbolic_range_eV": 0.0, "absorption_of_a_small_sphere_in_water_um2_per_um3": {"400 to 700 nm": 10, "700 to 1350 nm": 8.3}, "mean_interband_ε2_from_800_to_2500_nm": 9.4}, "ground_state": {"method": "r²SCAN", "program": "dft", "energy_above_hull_meV_per_atom": 105, "magnetic_order": "none"}, "notes_on_the_results": {"notes": ["The free electrons' plasma energy is 5.79 eV (5.9 along a, 6.5 along b and 4.9 along c). The plasmon is given for light polarised along b, where the crystal conducts best. That polarisation's ε₁ first rises through zero at 1.60 eV, but with an ε₂ of 8.7 that is too damped to count as a plasmon. The lowest zero that is sharp, or has little loss, is the plasmon at 13.48 eV.", "Up to 8 eV, the mean ε₂ of the transitions between bands has local peaks of 14 at 0.5 eV and 27 at 2.4 eV. For light polarised along b, the ε₂ of the transitions between bands is already over 1 at 0.3 eV, the lowest energy that is looked at, so no onset is given. A clear window, in which it stays under 1 just above the plasmon, is looked for only where the plasmon lies under 5 eV.", "At 633 nm, depending on the polarisation, it reflects 56% along a, 47% along b and 47% along c, a contrast of 9 points.", "Between 0.5 and 5 eV, a small sphere of it in water absorbs with its most prominent peak at 1.25 eV, where its cross-section for each volume is 10 μm² per μm³ and ε is 0.67 + 8.9i for the polarisation that absorbs most. By 5 eV that cross-section has risen further, to 65. The sphere's plasmon needs ε₁ near −3.5 and a small ε₂.", "From 2.40 eV to 2.95 eV, ε₁ is negative for one polarisation and positive for another, and that is the widest of several such stretches. But to count as hyperbolic it has to be larger in size than ε₂ in both, and no such range is 0.05 eV wide. Within that stretch it comes nearest at 2.84 eV, where ε is −1.1 + 27i along a, 6.2 + 21i along b and −8.1 + 28i along c."]}, "run_times": {"this_property": ["r²SCAN single point with independent-particle optics (4 atoms, 864 k-points, 432-point k-mesh for the optics, 42 bands, k·p interpolation between the k-points): 34 s on 4 vCPUs (AMD EPYC)."]}}